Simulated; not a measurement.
{"formula": "Rb2PaU3O12", "space_group": "R-3m", "property": "Bader charges", "method": {"name": "r²SCAN, with Bader's analysis of the density", "program": "our DFT code", "known_error": "In our tests on over 100 crystals, our DFT code's and VASP's mean charges of an element differed by 0.01 e in the median, and by about 0.3 e at most, in perchlorates, where our DFT code's match a calculation with all the electrons."}, "notes": ["A Bader charge is not an oxidation state: in a salt it's usually smaller, and in an alloy it also counts how the atoms share the space.", "Our own script averages the atoms' charges, and gives any maximum of the density on a bond between two like atoms of a non-metal or metalloid to those atoms.", "Electrons between the atoms, as in an electride, count as an atom's unless the density has a maximum there.", "The values leave out spin–orbit coupling.", "The remaining notes are on the crystal's structure and ground state.", "Few compounds of Pa have been made, so a missing competing phase is likelier than usual.", "r²SCAN can give a metal moments that are too large, or that the real one lacks, and can choose the wrong order."], "caution": "The crystal's structure or ground state is in some doubt; see the notes after the results.", "structure": {"cell": {"a": 7.925, "c": 19.374}, "sites": [["Rb", "6c", 0, 0, 0.3728], ["Pa", "3a", 0, 0, 0], ["U", "9d", 0.5, 0, 0.5], ["O", "18h", 0.127, 0.873, 0.1869], ["O", "18h", 0.1311, 0.8689, 0.9374]], "relaxed_in": "r²SCAN", "starting_structure": "a calculated one from the Alexandria database"}, "values": {"mean_charges_e": {"Rb": 0.94, "Pa": 3.01, "U": 2.98, "O": -1.15}, "mean_basin_volumes_Å3": {"Rb": 33.3, "Pa": 15.9, "U": 14.7, "O": 17.9}}, "ground_state": {"method": "r²SCAN", "program": "our DFT code", "energy_above_hull_meV_per_atom": 55, "magnetic_order": "ferromagnetic", "kind_of_order_is_decided_in_this_method": false}, "notes_on_the_results": {"notes": ["The basins leave out 3% of the cell, where the density is under 0.001 electrons per bohr³.", "The remaining notes are on the crystal's structure and ground state.", "The magnetic order is undecided, since the lowest states are too close to rank with confidence.", "The ground state's Fermi level lies less than 0.1 eV above a gap of about 1.9 eV, with 1 electron between them for every 18 atoms, and about 0.1 eV below a gap of about 0.7 eV, with 2 holes between them for every 18 atoms. r²SCAN puts the filled 5f levels of protactinium and uranium too high and the empty ones too low, which can close a gap, and then makes its magnetic order unreliable. Such salts are usually insulators, so the real crystal may well have a gap."]}, "run_times": {"this_property": ["Our DFT code, r²SCAN single point with Bader charges (18 atoms, 400 k-points, spin-polarised): 73 s on 16 vCPUs (Intel Xeon)."]}}